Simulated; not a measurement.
{"formula": "MgPd8Zn2", "space_group": "C2/m", "property": "optical response and colour of a metal", "method": {"name": "r²SCAN", "program": "dft", "known_error": "In our tests on 21 metals, its reflectance near 633 nm missed the measured one by 4 percentage points in the median, but by 19 to 28 in copper, TiN and AuAl₂, and in an earlier test by 38 in VN."}, "notes": ["The spectrum is that of independent particles, without local fields or spin–orbit coupling. The free electrons' damping isn't calculated, but taken as 0.1 eV. The transitions between bands are smeared by 0.1 eV, and their lifetimes, which would smooth peaks and dips, are left out.", "A reflectance is a flat surface's at normal incidence, and the colour is that of its mirror reflection in daylight. They and ε are means over polarisations. The film is free-standing and has that mean ε, and the sunlight is AM1.5G. The sphere is far smaller than the wavelength, and a value for a range is a mean over photon energy.", "The lowest plasmon is taken as the first energy at which ε₁ rises through zero with an ε₂ under 2, or under 5 if that zero is sharp."], "structure": {"cell": {"a": 13.701, "b": 4.001, "c": 6.198, "beta": 107.52}, "sites": [["Mg", "2a", 0, 0, 0], ["Pd", "4i", 0.1, 0, 0.4653], ["Pd", "4i", 0.1803, 0, 0.9211], ["Pd", "4i", 0.3547, 0, 0.7974], ["Pd", "4i", 0.4558, 0, 0.2718], ["Zn", "4i", 0.2758, 0, 0.3515]], "relaxed_in": "r²SCAN", "starting_structure": "a calculated one from the Alexandria database"}, "values": {"unscreened_plasma_energy_of_free_electrons_eV": 3.81, "least_unscreened_plasma_energy_over_polarisations_eV": 3.31, "polarisation_of_plasmon_and_onset": "in the direction in which the crystal conducts best", "lowest_plasmon_eV": null, "interband_onset_eV": null, "reflectance_percent": {"450 nm": 56, "550 nm": 61, "633 nm": 63, "650 nm": 64}, "permittivity_at_633_nm": {"ε1": -8.6, "ε2": 21}, "interband_ε2": {"0.5 eV": 79, "0.75 eV": 51, "1 eV": 46, "1.25 eV": 37, "1.5 eV": 28, "2 eV": 20, "3 eV": 11, "5 eV": 5.5}, "plasmonic_quality_−ε1/ε2_at_633_nm": 0.42, "colour_CIELAB": {"L*": 82, "a*": 0, "b*": 5, "C*": 5}, "sunlight_absorbed_by_an_opaque_piece_percent": 36, "daylight_through_a_10_nm_film_percent": 24, "width_of_hyperbolic_range_eV": 0.0, "absorption_of_a_small_sphere_in_water_um2_per_um3": {"400 to 700 nm": 18, "700 to 1350 nm": 4.3}, "mean_interband_ε2_from_800_to_2500_nm": 45}, "ground_state": {"method": "r²SCAN", "program": "dft", "energy_above_hull_meV_per_atom": 18, "magnetic_order": "none"}, "notes_on_the_results": {"notes": ["The free electrons' plasma energy is 3.81 eV (4.6 at 34° from c, 3.4 along b and 3.3 at 17° from a). The plasmon is given for light polarised in the direction in which the crystal conducts best. That polarisation's ε₁ first rises through zero at 6.98 eV, but with an ε₂ of 2.5 that is too damped to count as a plasmon. With such a loss a zero counts only if its width is under a fifth of its energy, and this one's width is 3.98 eV. That polarisation has no plasmon up to 24 eV.", "For light polarised in the direction in which the crystal conducts best, the ε₂ of the transitions between bands is already over 1 at 0.3 eV, the lowest energy that is looked at, so no onset is given.", "At 633 nm, depending on the polarisation, the reflectance runs from 59 to 66%, a contrast of 7 points.", "The absorption of a small sphere of it in water has no strong, clear peak between 0.5 and 5 eV, but rises to 89 μm² per μm³ by 5 eV. The sphere's plasmon needs ε₁ near −3.5 and a small ε₂.", "From 6.99 eV to 7.11 eV, ε₁ is negative for one polarisation and positive for another. But to count as hyperbolic it has to be larger in size than ε₂ in both, and no such range is 0.05 eV wide. Within that stretch it comes nearest at 7.03 eV, where ε is −0.07 + 2.8i along b and 0.08 + 2.6i along c."]}, "run_times": {"this_property": ["r²SCAN single point with independent-particle optics (11 atoms, 432 k-points, 180 bands, k·p interpolation between the k-points): 98 s on 16 vCPUs (AMD EPYC)."]}}